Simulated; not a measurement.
{"property": "adsorption energy", "adsorbate": "WOCl4", "adsorbate_name": "tetrachlorooxotungsten", "adsorbate_formula": "Cl4OW", "surface": "bare Mo(110)", "series": ["Adsorption of compounds of W on bare Mo(110), changing the ligands", "Adsorption of WOCl4 on the close-packed faces of bare metals, changing the metal", "Adsorption of WOCl4 on the metals, nitrides and oxides that meet in selective deposition, changing the surface"], "definition": "The energy of the slab with one adsorbate, less those of the relaxed clean slab and the free adsorbate, so that a negative one means binding. It has no zero-point, thermal or spin–orbit term.", "method": "Plane-wave PAW DFT, with a dipole correction and Gaussian smearing of 0.2 eV, extrapolated to none. r²SCAN+rVV10 relaxed the slabs at a cutoff of 570 eV with a Γ-centred 3×3 mesh. rev-vdW-DF2 and vdW-DF2 each relaxed the lowest structure and its references again, with no search of its own (so a looser form may be lower in it) and with the slab scaled to its own lattice, at 510 eV (570 for vdW-DF2). The free adsorbate is in a box, at Γ with 0.01 eV of smearing. The DFT code's cutoffs are the middle of a smooth edge, and its single points have its search for lower electronic states. The slab's runs have no spin, and that with the adsorbate was tested for a magnetic state.", "slab": "The slab was cut from the bulk crystal, with 4 atomic layers. The lowest 2 are held at the bulk's places. Its cell has 64 Mo, and one adsorbate on one side, which is 0.89 per nm².", "search": "The learned potential PET-MAD with D3 and another learned potential proposed poses from 208 starts and 48 further moves. DFT took a few steps in 12 trials, and went on to relax 3. The search was for the whole molecule, and didn't look for its reactions, whose products may lie much lower. Starts were put in contact, so a barrier may lie between the gas and a structure here.", "known_errors": "Against 16 measured energies of NH₃ and small organic molecules on Cu, Ag, Au and Pt, r²SCAN+rVV10 failed our check. It missed them by 0.22 eV on average (31% of their mean), always binding too strongly, and changes between like cases by 0.22 eV (42%). The other methods' errors in the energies were 11% in rev-vdW-DF2, 34% in vdW-DF2 and 55% in RPBE (4 cases). None of those adsorbates had Cl or W. Against the RPA on its own structures, on Cu, Ru, Mo and TiN, r²SCAN+rVV10 bound molecules more strongly by 0.42 eV on average (44%, in 38 cases), and atoms and radicals by 0.45 eV (12%, in 17). rev-vdW-DF2 did so by 21% and 13%. In 70 random cases, two searches that were at least as thorough as this one differed by over 0.05 eV in five (by up to 1.2 eV, or about 50%), and in a sixth only one of them found a minimum with the molecule whole. So a lower structure is missed in a few per cent or more. In 25 cases, 1.3 to 2 times the area moved the energy by 0.02 eV on average (1%), and 0.19 at most. On ten metallic faces two more held layers moved CO's and O's energies by 0.06 eV on average (2%), and by 0.13 at most.", "doubts": ["Some of these results are doubtful; see the notes after them."], "adsorption_energy_eV": {"r²SCAN+rVV10": -5.5, "rev-vdW-DF2": -5.05, "vdW-DF2": null}, "why_null": {"vdW-DF2": "It didn't keep this form in that functional. It is split into Cl2OW (bonded to the surface's Mo) and 2 × Cl (bonded to the surface's Mo). Within the adsorbate 2 W–Cl bonds opened."}, "agreement": "The 2 functionals agree on the sign. They span 0.45 eV, or 8% of r²SCAN+rVV10's value.", "lower_product_from_another_start": {"about": "So in r²SCAN+rVV10 the whole adsorbate is at best metastable. The barrier to this wasn't calculated and may be high, and other products may lie lower.", "binding": "It is split into Cl3OW (bonded to the surface's Mo) and Cl (bonded to the surface's Mo). Within the adsorbate 1 W–Cl bond opened.", "energy_from_the_same_zero_eV": {"r²SCAN+rVV10": -6.54, "rev-vdW-DF2": -5.93, "vdW-DF2": null}, "why_null": {"vdW-DF2": "It didn't keep this form in that functional. It is split into Cl2OW (bonded to the surface's Mo) and 2 × Cl (bonded to the surface's Mo). Within the adsorbate 2 W–Cl bonds opened."}}, "in_r²SCAN+rVV10": {"geometry": {"about": "A bond here is a distance within 0.4 Å of the sum of two covalent radii, or 0.3 Å with H.", "binding": "Its W is bonded to 4 Mo of the surface; its O is bonded to 3 Mo of the surface; 1 of its Cl is bonded to 2 Mo of the surface; 2 of its Cl are each bonded to 3 Mo of the surface.", "bonds_to_the_surface": {"adsorbate W (which had bonds to 4 Cl and 1 O) to surface Mo": {"ang": [2.52, 2.62, 2.76, 2.93], "bond_index_ICOBI": [0.67, 0.68, 0.47, 0.44]}, "adsorbate O (which had bonds to 1 W) to surface Mo": {"ang": [2.13, 2.14, 2.14], "bond_index_ICOBI": [0.39, 0.39, 0.34]}, "adsorbate Cl (which had bonds to 1 W) to surface Mo": {"ang": [2.56, 2.6, 2.6, 2.66, 2.67, 2.71, 2.72, 2.75], "bond_index_ICOBI": [0.3, 0.24, 0.25, 0.2, 0.2, 0.17, 0.17, 0.15]}}, "height_of_its_lowest_O_over_the_outermost_Mo_ang": 1.39, "its_most_changed_bonds_free_and_adsorbed_ang": {"W–O": [[1.672, 2.101]], "W–Cl": [[2.286, 2.558], [2.286, 2.549], [2.286, 2.539], [2.286, 2.353]]}, "largest_move_in_the_slab_but_for_H_ang": {"Mo": 0.15}, "shortest_distance_to_its_periodic_images_ang": 6.26}, "parts_of_the_energy_eV": {"straining_the_slab": 0.56, "straining_the_adsorbate": 5.79, "between_its_periodic_images_without_the_slab": 0.0, "joining_the_two_in_those_shapes": -11.85}, "rVV10's_term_within_the_whole_eV": -0.87, "bader_charges_e": {"net_on_the_adsorbate's_atoms": -2.33, "at_its_closest_bonds_before_and_after": {"adsorbate W (which had bonds to 4 Cl and 1 O)": [2.61, 1.23], "adsorbate O (which had bonds to 1 W)": [-0.73, -1.15], "adsorbate Cl (which had bonds to 1 W)": [-0.47, -0.59], "surface Mo": [-0.06, 0.33]}}, "dipole_of_the_free_adsorbate_debye": 0.61, "work_function_clean_and_covered_eV": [4.74, 5.2], "d_band_centre_of_the_clean_site_from_the_fermi_level_eV": {"Mo": -0.22}, "vibrations": {"about": "Harmonic and unscaled. The slab is fixed but for atoms bonded to the adsorbate (unless 6.5 or more times as heavy as their partner), so some modes are partly the slab's. The zero-point change is with all of it fixed. The adsorbed list has only modes with over 12% of their kinetic energy on the adsorbate, so it may lack the Mo–W stretching against the surface, in which mostly the slab's lighter atom moves. Modes against the surface are rough, and those under 100 cm⁻¹ aren't listed.", "free_per_cm": [1059, 404, 388, 385, 325, 263, 263, 227, 160, 157, 157], "adsorbed_per_cm": [477, 419, 367, 340, 259, 251, 238, 234, 221, 211, 203, 196, 187, 180, 178, 157, 156, 154, 150, 149, 139, 134, 125, 121, 118, 110, 104], "change_of_zero_point_energy_on_adsorption_eV": -0.02}, "other_relaxed_structures": [{"binding": "Its W is bonded to 3 Mo of the surface; its O is bonded to 2 Mo of the surface; 2 of its Cl are each bonded to 2 Mo of the surface; 1 of its Cl is bonded to 3 Mo of the surface.", "closest_bonds": ["adsorbate W (which had bonds to 4 Cl and 1 O) to surface Mo, 2.64 Å", "adsorbate W (which had bonds to 4 Cl and 1 O) to surface Mo, 2.65 Å"], "energy_from_the_same_zero_eV": -5.26}], "structure": {"about": "In Å, from the slab's nearest atom, with z along the outward normal.", "cell_ang": [[10.891, 0.0, 0.0], [-3.63, 10.268, 0.0], [0.0, 0.0, 28.0]], "adsorbate": ["W 0.05 -3.66 1.85", "O -0.28 -1.65 1.31", "Cl -0.07 -3.42 4.19", "Cl 0.56 -6.16 2.05", "Cl 2.40 -2.76 2.16", "Cl -2.42 -4.27 2.08"], "nearest_atoms_of_the_slab": ["Mo 0.00 0.00 0.00", "Mo -1.72 -2.58 0.03", "Mo 1.07 -2.48 -0.13", "Mo 3.70 -2.61 -0.05", "Mo 1.77 -5.13 -0.01", "Mo -3.61 -5.12 -0.07", "Mo -0.94 -5.21 -0.01", "Mo 0.04 -7.73 -0.05", "Mo -2.76 0.06 -0.11", "Mo -4.51 -2.53 -0.12", "Mo 2.82 -7.78 -0.09", "Mo -0.84 -1.28 -2.22", "Mo 2.78 0.04 -0.16"]}}, "as_the_other_functionals_relaxed_it": {"rev-vdW-DF2": {"lattice_longer_by_percent": 0.1, "binding": "Its W is bonded to 3 Mo of the surface; its O is bonded to 3 Mo of the surface; 2 of its Cl are each bonded to 2 Mo of the surface; 1 of its Cl is bonded to 1 Mo of the surface.", "bond_from_its_W_to_Mo_ang": 2.54}}, "orbital_levels_from_the_vacuum_eV": {"about": "An empty level within 1.2 eV of the vacuum is left out.", "r²SCAN+rVV10": {"free_adsorbate": {"highest_filled": -7.93, "lowest_empty": -5.57}}}, "notes_on_the_results": {"doubts": ["It counts as whole, but has 1 W–O bond stretched by over 18%, and so has gone part of the way to a reaction."]}, "runs_below": "They are those on the slab with its adsorbate, and any that ran out of memory. The references' had like inputs, and are left out with their warnings. The first steps were stopped after six on purpose, which the DFT code can call a failure.", "run_times": ["relaxations with a learned potential, and not DFT (70 atoms): 32 s on one shared H100.", "search for poses with the learned potential PET-MAD-S 1.6.0 and D3 (70 atoms): 707 s on 16 vCPUs (Intel Xeon).", "r²SCAN+rVV10 first steps from several poses in the DFT code, 4 runs (70 atoms): 776 to 1,688 s each on 8 vCPUs (AMD EPYC, Intel Xeon).", "r²SCAN+rVV10 relaxation, 2 runs (70 atoms): 329 to 1,056 s each on 8 vCPUs (AMD EPYC).", "r²SCAN+rVV10 forces at displaced structures, for vibrations, in the DFT code (70 atoms): 24,597 s on 8 vCPUs (Intel Xeon).", "r²SCAN+rVV10 single point (70 atoms): 1,052 s on 16 vCPUs (AMD EPYC).", "r²SCAN+rVV10 single point, 2 runs (70 atoms): 580 to 589 s each on 8 vCPUs (Intel Xeon).", "run in the DFT code that needed more memory: 310 s on 8 vCPUs (AMD EPYC).", "rev-vdW-DF2 relaxation, 2 runs (70 atoms): 658 to 999 s each on 8 vCPUs (Intel Xeon).", "rev-vdW-DF2 single point, 2 runs (70 atoms): 101 to 204 s each on 8 vCPUs (AMD EPYC, Intel Xeon).", "vdW-DF2 relaxation, 2 runs (70 atoms): 885 to 1,450 s each on 8 vCPUs (AMD EPYC).", "vdW-DF2 single point, 2 runs (70 atoms): 53 to 196 s each on 16 vCPUs (AMD EPYC, Intel Xeon)."]}